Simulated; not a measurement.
{"property": "capture of carriers at a defect's level", "host": "monoclinic HfO₂", "formula": "HfO2", "space_group": "P2_1/c", "defect": "Mg on a site of Hf", "symbol": "Mg_Hf", "level": "(0/-1)", "series": ["Capture at the levels of Mg_Hf in monoclinic HfO₂", "Capture at the (0/-1) level of Mg_Hf in monoclinic HfO₂, alone and with a neighbouring defect", "Capture at the (0/-1) level of defects on a site of Hf in monoclinic HfO₂", "Capture at the (0/-1) level of Mg on a cation's site, in several hosts"], "method": "Every value is calculated by DFT, and not measured, in our plane-wave PAW DFT code. Each is under its method's name: the screened hybrid HSE06; DD-r²SCAN, which is r²SCAN with a share of 1/ε∞ = 0.22 of unscreened exact exchange; the middle-range hybrid HISS; or plain r²SCAN, whose gap is too narrow. The cell has 144 sites, on r²SCAN's lattice, with one mean-value k-point and smooth cutoffs centred on 510 eV (HSE06 and HISS) and 540 eV (DD-r²SCAN and r²SCAN). Each charge's start came from a search of many sites, shapes and spins in r²SCAN and HSE06, on an earlier build. HSE06 relaxed those starts. To find two states that a downhill path joins, one charge's structure is then given the other charge and relaxed. Each method relaxed both states at those spins, and followed each along the line through the minima, with closed shells kept unpolarised. Lower electronic states were searched for at both minima's structures, and not at the other points. The points take a looser SCF tolerance than the default, which moved a test's energy by under 0.2 meV. Where the carrier leaves its orbital on the defect, the difference of the two curves is extended as a straight line. Levels have Kumagai and Oba's correction (Phys. Rev. B 89, 195205), and count from that method's own band edges. The ions beyond the cell are added, as a second vibration that a point charge displaces, to the relaxation energies, Huang–Rhys factors, light, barriers and cross-sections. Cross-sections follow Alkauskas, Yan and Van de Walle (Phys. Rev. B 90, 075202), on each method's anharmonic curves. All take HSE06's electron–phonon coupling with the bands within 26 meV of the edge, uncorrected for the cell's charge, and a point charge's Sommerfeld factor at HSE06's harmonic mean mass. That analysis is by our own code. There is no spin–orbit coupling, dispersion term, vibrational entropy or narrowing of the gap by vibrations.", "lab_check": {"result": "This kind missed most of the marks that were set before it was compared with measurements. Only its levels passed. The figures are HSE06's, mostly for Si, Ge and GaN, and no gate oxide or silicon nitride was checked.", "levels": "Passed in HSE06 and DD-r²SCAN, and missed in the other two. 55 of 57 were found, and missed by 0.13 eV on average (10% of the gap), and by up to 0.67. DD-r²SCAN's missed by 0.13, HISS's by 0.18 and r²SCAN's by 0.28. Differences within a host missed by 0.14 eV, which is 90% of their mean size, though those over 0.2 eV had the right sign in 93% of pairs. The only three in oxides (Ga₂O₃ and ZnO) were all about 0.4 eV too shallow (34 to 71% of their depth). HSE06's gaps of GaN and AlN are 8% too narrow, and the other hybrids' 5 to 16% too wide. Oxides' gaps may be further off.", "relaxation_energies": "Missed. 20 were too large by 0.17 eV on average (53% of the measured mean), as an offset and not a factor, and the other hybrids' were larger still. In GaN about 0.07 eV of that comes from how the measured ones are defined. Changes within a host were good to 28%, and those over 0.1 eV had the right sign in 96% of pairs. Ten phonon energies were 37% too low, largely as they leave out the ions beyond the cell.", "light": "Missed. All 16 energies were too low, by 0.45 eV on average (17%; DD-r²SCAN's missed by 12% and HISS's by 11%) and by up to 1.3 in ZnO, though changes over 0.2 eV within a host all had the right sign. Ten widths in GaN were within 11% on average, but their order was unreliable.", "cross_sections": "Missed badly. 30 of 44 got a value. The 16 that release under three times their relaxation energy were off by a median factor of 10, and by up to 10⁵. The other 14 were off by a median factor of about 6,000, and by up to 10¹⁰ or more, nearly all too low, as were all 7 at attractive centres.", "barriers": "Missed. The cross-sections' own had a value for only 11, which missed by 0.02 eV on average, or as much as their size. Of the 16 classical barriers on the curves, 8 were under 0.1 eV, and the rest were 0.12 to 2.3 eV. So a high barrier or a small cross-section here doesn't show that the real capture is slow."}, "known_error": "A random sample, of 69 levels of 25 defects, was repeated in HSE06 in a cell about twice as large, at one k-point. In gaps over 2 eV the levels moved by 0.3% of the gap on average, the relaxation energies by 1.5% of their mean and the barriers by 5% of theirs. In narrower gaps those were 1.3%, 7% and 27%, the last mostly in a few cases. Cross-sections typically moved under twofold, but at worst by over 10⁵ (in Ge). By the later, fuller set of those repeats, about one in nine distances between the minima, and one in seven Huang–Rhys factors, moved by 10% or more. Searching 26 crossings in all coordinates changed their barriers by about 20% of their mean, and lowered 5 by over 0.1 eV. In a small cell, VASP's HSE06 repeated 172 sums of the two relaxation energies to 0.3% of their mean in the wider gaps, and to 0.5% in the narrower. In one more it ended in another electronic state, and was 55% higher. A barrier that rests on an extended curve is rough. Searching 61 defects again, with three times the random moves, found a lower state at 7 of their 183 stable charges (4%).", "definitions": "Q is the mass-weighted distance along the straight line from the higher charge's minimum (x = 0) to the lower's (x = 1). A charge's relaxation energy is its energy at the other's structure above its own minimum. Its phonon energy is from the cell's curvature along Q about that minimum, and its Huang–Rhys factor counts the phonons in its relaxation. A barrier on the curves is the least classical energy at which the two states meet, with the carrier at its band's edge. Tunnelling or a crossing off the line can make a real activation energy far lower, and a repulsive centre's field adds to it. Marcus's is (released − λ)²/4λ, for the mean relaxation energy λ, where the two are within twofold. A capture is inverted if it releases more than the final charge's relaxation energy. Light's energies are vertical ones, between the level and that band's edge. They're given where they lie in the gap and both charges keep the carrier on the defect, and don't show that it glows. A width is at half height, for a Gaussian. It takes one vibration along the line for all those in the cell, and so is narrower than they would give wherever soft and stiff ones both take part. A cross-section is for direct capture by many phonons alone, into one final structure, and is the coefficient over √(3kT/m), with the density-of-states mass. It leaves out capture through excited or hydrogen-like states, other vibrations, Auger capture and light, so a real one can be far larger. The carrier is taken to be in its band, though many oxides trap holes by themselves. A host's atom between the sites, with an empty site beside it, has sometimes just swung aside by about 1 Å, with its bonds whole. A small v is a vacancy.", "notes_with_values_in_HSE06_unless_they_name_another_method": ["In this host HSE06 traps a hole with no defect, about 0.11 eV from its band's edge. So a defect binds one only by as much as its level is deeper than that.", "Some of these results are doubtful; see the notes after them."], "band_gap_eV": {"HSE06": 5.72, "DD-r²SCAN": 6.58, "HISS": 6.58, "r²SCAN": 4.59}, "level_above_valence_band_eV": {"HSE06": 1.63, "DD-r²SCAN": 1.79, "HISS": 2.1, "r²SCAN": 0.57}, "distance_between_the_minima_u½Å": {"HSE06": 5.76, "DD-r²SCAN": 5.74, "HISS": 5.75, "r²SCAN": 5.75}, "longest_move_of_an_atom_Å": {"HSE06": 0.84, "DD-r²SCAN": 0.83, "HISS": 0.84, "r²SCAN": 0.83}, "part_of_each_relaxation_energy_from_ions_beyond_the_cell_eV": 0.28, "states": [{"charge": 0, "net_spin_μB": 0, "structure_in_HSE06": "One Mg lies on a 7-fold site of Hf, with 7 O at 2.03 to 2.34 Å. Of the host's other atoms, these have drawn together: O–O from 2.79 to 1.46 Å. Of the host's other atoms, these have drawn apart: Hf–O from 2.14 to 3.03 Å.", "relaxation_is_a_rough_one_from_an_extended_curve_in": "HSE06, DD-r²SCAN, HISS and r²SCAN", "relaxation_energy_eV": {"HSE06": 2.66, "DD-r²SCAN": 2.82, "HISS": 3.62, "r²SCAN": 1.61}, "phonon_energy_meV": {"HSE06": 84, "DD-r²SCAN": 83, "HISS": 91, "r²SCAN": 74}, "Huang_Rhys_factor": {"HSE06": 32.0, "DD-r²SCAN": 34.0, "HISS": 40.0, "r²SCAN": 21.0}}, {"charge": -1, "net_spin_μB": 1, "structure_in_HSE06": "One Mg lies on a 7-fold site of Hf, with 7 O at 2.01 to 2.55 Å.", "relaxation_energy_eV": {"HSE06": 4.12, "DD-r²SCAN": 4.43, "HISS": 4.6, "r²SCAN": 3.96}, "phonon_energy_meV": {"HSE06": 34, "DD-r²SCAN": 35, "HISS": 36, "r²SCAN": 32}, "Huang_Rhys_factor": {"HSE06": 120.0, "DD-r²SCAN": 120.0, "HISS": 120.0, "r²SCAN": 120.0}}], "electron_capture": {"reaction": "Mg_Hf(0) + e⁻ → Mg_Hf(-1)", "centre": "neutral", "energy_released_eV": {"HSE06": 4.09, "DD-r²SCAN": 4.79, "HISS": 4.47, "r²SCAN": 4.01}, "barrier_rests_on_an_extended_curve_in": "HSE06, DD-r²SCAN and HISS", "barrier_on_the_curves_eV": {"HSE06": 0.0, "DD-r²SCAN": "0.0 to 0.1, by where the extension begins", "HISS": 0.02, "r²SCAN": 0.0}, "Marcus's_barrier_eV": {"HSE06": 0.04, "DD-r²SCAN": 0.09, "HISS": 0.01}, "emitted_light_eV": {"DD-r²SCAN": 0.36}, "no_cross_section": "No usable electron–phonon coupling was obtained."}, "hole_capture": {"reaction": "Mg_Hf(-1) + h⁺ → Mg_Hf(0)", "centre": "attractive", "energy_released_eV": {"HSE06": 1.63, "DD-r²SCAN": 1.79, "HISS": 2.1, "r²SCAN": 0.57}, "barrier_rests_on_an_extended_curve_in": "r²SCAN", "Marcus's_barrier_eV": {"HSE06": 0.23, "DD-r²SCAN": 0.23, "HISS": 0.25}, "absorbed_light_that_frees_the_carrier_eV": {"DD-r²SCAN": 6.22, "r²SCAN": 4.54}, "doubts_on_the_cross_section": "The coupling was taken at a minimum beyond the stretch over which the curves follow one orbital, so it may be another orbital's. An attractive centre often captures much faster through its hydrogen-like states.", "direct_multiphonon_cross_section_at_300_K_cm²": {"HSE06": 1.6e-21, "DD-r²SCAN": 1.6e-21, "HISS": 2.2e-23, "r²SCAN": 5.8e-22}, "its_range_among_the_hybrids_in_decades": 1.9, "in_HSE06": {"coupling_eV_per_u½Å": 0.042, "coupling_taken_at": "Mg_Hf(0)", "Sommerfeld_factor_at_300_K": 15.0, "coefficient_at_300_K_cm³_per_s": 1e-14, "cross_section_cm²": {"150 K": "under 1e-24", "450 K": 7.3e-19}, "its_activation_energy_near_300_K_eV": 0.47}}, "agreement_between_methods": {"the_level_lies": {"in the gap's lower half": "HSE06, DD-r²SCAN, HISS and r²SCAN"}, "the_lower_barrier_on_the_curves_is": {"the electron's": "HSE06, HISS and r²SCAN"}, "the_electron's_capture_is": {"not inverted": "HSE06 and HISS", "inverted": "DD-r²SCAN and r²SCAN"}, "the_hole's_capture_is": {"not inverted": "HSE06, DD-r²SCAN, HISS and r²SCAN"}, "range_of_λ_among_the_hybrids_as_percent_of_its_mean": 19}, "atoms_in_HSE06": {"orbital_that_takes_the_carrier": "By Löwdin's projections at x = 0.43 and one k-point, which can make like atoms differ, it has 45% on O3 (mostly p) and 34% on O5 (mostly p), and 2% on the half of the atoms that is furthest from the defect.", "bonds_and_near_distances_that_change_most_Å_from_0_to_-1": ["O5–O3 1.458 → 2.757", "Hf3–O3 3.033 → 2.231", "O7–Mg1 2.335 → 2.550", "Hf2–O5 2.193 → 1.983", "Hf1–O5 2.200 → 2.003", "O5–Mg1 2.272 → 2.126"], "columns": "atom | place at x = 0, in Å from the defect's middle | move to x = 1, in Å | moments at x = 0 and 1, in μB | Bader charges likewise", "nearest_atoms": ["Mg1 | 0.00 0.00 0.00 | 0.06 0.06 0.14 | 0.00 0.01 | 1.77 1.77", "O1 | -0.64 -1.29 -1.44 | 0.01 0.04 0.02 | 0.00 0.00 | -1.44 -1.44", "O2 | 1.79 -0.92 0.35 | 0.04 0.06 -0.05 | 0.00 0.02 | -1.39 -1.39", "O3 | 1.18 1.69 0.13 | 0.08 -0.04 -0.83 | 0.00 0.81 | -0.77 -0.85", "O4 | -1.06 -1.35 1.24 | 0.00 -0.02 0.00 | 0.00 0.00 | -1.44 -1.43", "O5 | 1.10 1.27 1.53 | -0.27 -0.35 0.40 | 0.00 0.02 | -0.79 -1.37", "O6 | -1.50 1.36 1.07 | -0.05 -0.01 -0.05 | 0.00 0.00 | -1.43 -1.44", "O7 | -0.98 1.32 -1.66 | -0.14 0.04 -0.06 | 0.00 0.00 | -1.42 -1.40", "Hf1 | 2.58 -0.24 2.12 | -0.10 0.05 0.03 | 0.00 0.00 | 2.76 2.76", "Hf2 | -0.42 2.44 2.59 | 0.05 -0.08 0.00 | 0.00 0.00 | 2.78 2.76", "Hf3 | 0.40 2.44 -2.70 | 0.05 -0.03 0.06 | 0.00 0.01 | 2.74 2.76", "O8 | 1.64 0.90 -3.25 | 0.03 -0.01 -0.02 | 0.00 0.04 | -1.37 -1.35", "Hf4 | 3.00 2.84 -0.32 | 0.04 0.02 -0.10 | 0.00 0.01 | 2.77 2.75", "O9 | 0.47 1.57 4.31 | -0.10 0.17 0.22 | 0.00 0.00 | -1.37 -1.36"]}, "curves_in_HSE06": {"columns": "x | Q in u½Å | the cell's energy in eV above its own minimum, of Mg_Hf(0) | of Mg_Hf(-1). Brackets mark a point that the curve leaves out, as one charge's electrons are changing their state there or before it, and a dash one that wasn't obtained.", "points": ["-0.25 | -1.44 | 2.664 | –", "-0.20 | -1.14 | 1.449 | –", "-0.14 | -0.81 | 0.626 | –", "-0.10 | -0.58 | 0.289 | (4.569)", "0.00 | 0.00 | 0.000 | (3.839)", "0.14 | 0.82 | 0.335 | 2.463", "0.29 | 1.64 | 0.990 | 1.409", "0.43 | 2.47 | 1.648 | 0.818", "0.57 | 3.29 | 2.118 | 0.506", "0.71 | 4.11 | 2.293 | 0.307", "0.86 | 4.93 | 2.312 | 0.093", "1.00 | 5.76 | (2.297) | 0.000", "1.18 | 6.79 | (2.429) | 0.163", "1.34 | 7.72 | (2.816) | 0.619", "1.50 | 8.66 | (3.557) | 1.430", "1.66 | 9.56 | (4.735) | 2.647"]}, "host_crystal": {"primitive_cell_Å": ["5.1136 0.0000 -0.0068", "0.0000 5.1816 0.0000", "-0.8647 0.0000 5.2237"], "supercell_matrix": [[-1, 2, -1], [1, 2, 1], [2, -1, -1]], "nearest_image_Å": 12.4, "means_over_directions_in_r²SCAN": {"optical_permittivity": 4.55, "static_permittivity": 17.6, "mean_longitudinal_optical_phonon_meV": 83}, "masses_of_one_band_and_valley_in_HSE06": {"electron": {"density_of_states": 1.6, "harmonic_mean": 1.3}, "hole": {"density_of_states": 3.1, "harmonic_mean": 2.7}}}, "notes_on_the_results": {"notes_with_values_in_HSE06_unless_they_name_another_method": ["Mg_Hf(-1) is never the lowest charge (a negative U), by at least 0.29 eV: 0 and -2 are equal at 1.34 eV from the valence band's edge.", "In HSE06, DD-r²SCAN and HISS the carrier changes its orbital on the defect between the minima. The curves keep to one orbital, so barriers beyond that change are less sure.", "In HSE06, DD-r²SCAN, HISS and r²SCAN an atom moves by over 0.6 Å, so one straight vibration describes the change only roughly."]}, "run_times": ["HSE06 relaxation and search for lower electronic states in our DFT code, 3 runs (144 atoms): 28 to 68 s each on one H200.", "HSE06 in our DFT code: both charges' relaxations, the points of both curves, and the searches for lower electronic states (144 atoms): 278 s on one H200.", "HSE06 relaxation of the perfect supercell, and band edges in the primitive cell, in our DFT code (144 atoms): 19 s on one H200.", "HSE06 electron–phonon couplings with the band edges in our DFT code (144 atoms): 60 s on one H200.", "DD-r²SCAN in our DFT code: both charges' relaxations, the points of both curves, and the searches for lower electronic states (144 atoms): 330 s on one H200.", "DD-r²SCAN relaxation of the perfect supercell, and band edges in the primitive cell, in our DFT code (144 atoms): 17 s on one H200.", "HISS in our DFT code: both charges' relaxations, the points of both curves, and the searches for lower electronic states (144 atoms): 370 s on one H200.", "HISS relaxation of the perfect supercell, and band edges in the primitive cell, in our DFT code (144 atoms): 49 s on one H200.", "r²SCAN in our DFT code: both charges' relaxations, the points of both curves, and the searches for lower electronic states (144 atoms): 1,498 s on 32 vCPUs (Intel Xeon).", "r²SCAN relaxation of the perfect supercell, and band edges in the primitive cell, in our DFT code (144 atoms): 20 s on 32 vCPUs (AMD EPYC)."]}